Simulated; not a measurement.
{"formula": "Fe3Ni3Rh2", "space_group": "Pmmm", "property": "band gap", "method": {"name": "HSE06, without phonons or spin–orbit coupling", "program": "dft", "known_error": "In our tests HSE06 closed several narrow gaps, of up to 0.3 eV, and an optical one of 0.75 eV. A zero can also be false where the real crystal has a lower symmetry."}, "notes": ["The remaining notes are on the crystal's structure and ground state.", "r²SCAN puts the magnetic metals Cr, Fe and Co too low in energy beside many of their compounds, so one that has been made can seem unstable, most of all where that element is among its competing phases.", "r²SCAN can give a metal moments that are too large, or that the real one lacks, and can choose the wrong order."], "caution": "The crystal's structure or ground state is in some doubt; see the notes after the results.", "structure": {"cell": {"a": 3.66, "b": 3.723, "c": 7.112}, "sites": [["Fe", "1a", 0, 0, 0], ["Fe", "1c", 0, 0, 0.5], ["Fe", "1f", 0.5, 0.5, 0], ["Ni", "1h", 0.5, 0.5, 0.5], ["Ni", "2r", 0, 0.5, 0.2557], ["Rh", "2s", 0.5, 0, 0.2519]], "relaxed_in": "r²SCAN", "starting_structure": "a calculated one from the Alexandria database"}, "values": {"band_gap_eV": 0.0}, "ground_state": {"method": "r²SCAN", "program": "dft", "energy_above_hull_meV_per_atom": 77, "band_gap_eV": 0.0, "magnetic_order": "ferromagnetic"}, "notes_on_the_results": {"notes": ["Neither spin has a gap at the Fermi level in HSE06.", "The remaining notes are on the crystal's structure and ground state.", "The ground state leaves out spin–orbit coupling, which is strong on Rh, and can change or remove the moments, and with them the order and any gap."]}, "run_times": {"this_property": ["HSE06 single point with band energies (8 atoms, 144 k-points, bands at 9 k-points, spin-polarised): 49 s on 16 vCPUs (AMD EPYC).", "HSE06 single point (8 atoms, 144 k-points, spin-polarised): 52 s on 16 vCPUs (AMD EPYC).", "Together these used 27 vCPU-minutes."]}}